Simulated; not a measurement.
{"formula": "SrPd3S4", "space_group": "Pm-3n", "property": "plasma frequency and Fermi velocity", "method": {"name": "r²SCAN", "program": "The DFT code and BoltzTraP2 26.3.1", "known_error": "In our tests on 28 metals, its plasma frequencies missed the measured ones by 13% in the median and were mostly too high, most of all in the magnets Fe and FeSn, at 1.7 and 2.6 times the measured."}, "notes": ["BoltzTraP2 interpolated the bands from 182 irreducible k-points. The sums over the Fermi surface are at 300 K, without spin–orbit coupling. The plasma frequency is Drude's, unscreened. All electrons are taken to have one mean free path λ, which isn't calculated. Correlations that make electrons heavier are left out."], "caution": "Some of these results are doubtful; see the notes after them.", "structure": {"cell": {"a": 6.744}, "sites": [["Sr", "2a", 0, 0, 0], ["Pd", "6c", 0.25, 0, 0.5], ["S", "8e", 0.25, 0.25, 0.25]], "relaxed_in": "r²SCAN", "starting_structure": "a calculated one from the Open Quantum Materials Database"}, "values": {"plasma_frequency_eV": 0.51, "rms_fermi_velocity_1e5_m_per_s": 2.02, "resistivity_times_mean_free_path_1e-16_ohm_m2": 456}, "ground_state": {"method": "r²SCAN", "program": "dft", "energy_above_hull_meV_per_atom": 44, "magnetic_order": "none"}, "notes_on_the_results": {"notes": ["On their own k-mesh, these sums have 0.047 states per eV and atom at the Fermi level.", "In this method it has few carriers, whose number rests on a slight overlap of the bands, so these figures are only rough.", "The remaining notes are on the crystal's structure and ground state.", "The ground state's bands, in r²SCAN, touch or overlap only slightly, and that functional can close a real gap."]}, "run_times": {"this_property": ["r²SCAN single point with band energies, 2 runs (16 atoms, 128 k-points, bands at 19 k-points): 14 s each on 4 vCPUs (AMD EPYC).", "r²SCAN single point with band energies, 8 runs (16 atoms, 128 k-points): from 8 s (bands at 40 k-points) to 29 s (bands at 320 k-points) on 16 vCPUs (AMD EPYC), summing to 2.3 min.", "BoltzTraP2, band interpolation and Boltzmann transport, 4 runs (16 atoms, 7 bands): from 3 s (19 irreducible k-points) to 4 s (182 irreducible k-points) on 4 vCPUs (AMD EPYC), summing to 14 s.", "Together these used 40 vCPU-minutes."]}}